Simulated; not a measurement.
{"formula": "AuZnAl4", "space_group": "P4/mmm", "property": "orbital make-up of the electronic states", "method": {"name": "r²SCAN, with Löwdin's projections of the states", "program": "our DFT code", "known_error": "In our tests on 61 crystals, our DFT code and VASP agreed within 0.05 eV on a centre and 1 point on a share nine times in ten, but another choice of orbitals often changes a share by 10 to 60% of itself, and typically moves a centre by 0.1 eV, or by 0.3 for an early metal's d and 0.7 for a metal's p."}, "notes": ["Our DFT code projects the states on free atoms' orbitals, made orthogonal by Löwdin's method, and our own script averages over energy, so counts and shares are approximate.", "A shell's centre is the mean energy of the middle 80% of its filled states, over all its element's atoms, and its marks are the means around their 10% and 90% points. Its count includes its share of the bonds, so a formally empty shell has one too.", "In our tests against measurement (in arXiv:1505.05245 and arXiv:2007.11150), r²SCAN put the d states of Zn and Cd 1.6 to 3.2 eV too high.", "Energies are from the Fermi level, and states are counted down to −12 eV, or −17 for Zn 3d and Al 3p. A shell may have gaps between its marks, so its centre is a mean and needn't be a level. Weight in a distant band can pull a mark far out, and the centre too.", "Densities of states are of both spins, and are converged to about 5%, except beside narrow peaks and in dips. Those at the Fermi level are averaged over about 0.1 eV, so beside a steep edge they take in its tail.", "The rest of the states lies in shells that aren't named, such as most elements' outer s, or in no orbital, as between the atoms. Most metals' empty p shells aren't projected on, so their neighbours' counts and shares take in part of that weight.", "These states are calculated without spin–orbit coupling, which would split Au 5d."], "values": {"filled_shells": {"Au 5d": {"electrons_per_atom": 9.5, "centre_eV": -6.56, "lower_mark_eV": -7.4, "upper_mark_eV": -5.2}, "Zn 3d": {"electrons_per_atom": 9.9, "centre_eV": -8.24, "lower_mark_eV": -8.4, "upper_mark_eV": -8.0}, "Al 3p": {"electrons_per_atom": 2.3, "centre_eV": -3.87, "lower_mark_eV": -8.3, "upper_mark_eV": -0.8}}, "states_at_the_fermi_level_per_eV_per_atom": 0.22, "mean_states_per_eV_per_atom_in_ranges_from_the_fermi_level": {"−1.5 to 0 eV": 0.29, "−0.3 to 0 eV": 0.23, "0 to 0.3 eV": 0.22, "0 to 1.5 eV": 0.23}, "shares_at_the_fermi_level_percent": {"Al 3p": 71, "Au 5d": 2, "Zn 3d": 1, "the rest": 26}, "states_at_the_fermi_level_per_eV_per_atom_of_its_element": {"Au 5d": 0.029, "Zn 3d": 0.01, "Al 3p": 0.23}}, "structure": {"cell": {"a": 4.222, "c": 5.94}, "sites": [["Au", "1a", 0, 0, 0], ["Zn", "1d", 0.5, 0.5, 0.5], ["Al", "4i", 0, 0.5, 0.2529]], "relaxed_in": "r²SCAN", "starting_structure": "a guess, made by putting other elements into another crystal's structure, and relaxing or resizing it with learned potentials"}, "ground_state": {"method": "r²SCAN", "program": "our DFT code", "energy_above_hull_meV_per_atom": 3, "magnetic_order": "none"}, "notes_on_the_results": {"notes": ["Within 1.5 eV of the Fermi level the density of states, per eV and atom and averaged over about 0.1 eV, is highest (0.36) at the lower end of that range. Within 1.5 eV of the Fermi level it is lowest (0.17) at +0.55 eV."]}, "run_times": {"this_property": ["Our DFT code, r²SCAN single point with density of states (6 atoms, 486 k-points, 2,816-point k-mesh for the density of states): 20 s on 4 vCPUs (AMD EPYC)."]}}